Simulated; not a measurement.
{"formula": "Rb2FeF5", "space_group": "Pnma", "property": "orbital make-up of the electronic states", "method": {"name": "r²SCAN+U (U = 2.5 eV on Fe), with Löwdin's projections of the states", "program": "our DFT code", "known_error": "In our tests on eleven compounds of Cr to Ni, VASP's U, which acts on other orbitals than our DFT code's, gave the d states 1 to 9 points more of the valence edge, in one made the lowest empty state another band's, and moved the d states' centre up by up to 0.4 eV and the anion's p down by up to 0.6 in the five where those were compared, while another choice of orbitals often changes a share by 10 to 60% of itself."}, "notes": ["Our DFT code projects the states on free atoms' orbitals, made orthogonal by Löwdin's method, and our own script averages over energy, so counts and shares are approximate.", "A shell's centre is the mean energy of the middle 80% of its filled states, over all its element's atoms, and its marks are the means around their 10% and 90% points. Its count includes its share of the bonds, so a formally empty shell has one too.", "What a shell has below the lowest energy that is counted, as in the 2s bands of N, O and F, is left out, so its count can be short.", "Energies are from the valence-band top, and states are counted down to −12 eV, or −17 for Rb 4p. A shell may have gaps between its marks, so its centre is a mean and needn't be a level. Weight in a distant band can pull a mark far out, and the centre too.", "The U lowers the filled states of the shell that it acts on and raises the empty ones, so these figures depend on its size.", "The shares of the highest filled and the lowest empty state are means over any states that are degenerate with them. Those within 0.3 eV can differ, since a flatter band nearby can outweigh that state.", "The rest of the states lies in shells that aren't named, such as most elements' outer s, or in no orbital, as between the atoms. Most metals' empty p shells aren't projected on, so their neighbours' counts and shares take in part of that weight.", "These states are calculated without spin–orbit coupling, which would split Rb 4p.", "The remaining notes are on the crystal's structure and ground state.", "In our tests on five chlorides and bromides, the gap in r²SCAN with a U was up to 1.5 eV too narrow. We have tested no fluoride, whose gap may be several eV too narrow.", "r²SCAN+U can choose the wrong magnetic order, or give one to a crystal that really has none."], "values": {"filled_shells": {"Rb 4p": {"electrons_per_atom": 6.0, "centre_eV": -7.44, "lower_mark_eV": -7.7, "upper_mark_eV": -7.1}, "Fe 3d": {"electrons_per_atom": 5.5, "centre_eV": -4.91, "lower_mark_eV": -6.0, "upper_mark_eV": -1.1}, "F 2p": {"electrons_per_atom": 5.7, "centre_eV": -1.88, "lower_mark_eV": -3.8, "upper_mark_eV": -0.9}}, "shares_within_0.3_eV_of_the_valence_band_top_percent": {"F 2p": 73, "Fe 3d": 25, "the rest": 2}, "shares_within_0.3_eV_of_the_conduction_band_bottom_percent": {"Fe 3d": 91, "F 2p": 8, "the rest": 1}, "shares_of_the_highest_filled_state_percent": {"F 2p": 73, "Fe 3d": 25, "the rest": 2}, "shares_of_the_lowest_empty_state_percent": {"Fe 3d": 92, "F 2p": 7, "the rest": 1}}, "structure": {"cell": {"a": 7.529, "b": 5.816, "c": 12}, "sites": [["Rb", "4c", 0.0146, 0.25, 0.2231], ["Rb", "4c", 0.3452, 0.25, 0.9156], ["Fe", "4c", 0.336, 0.25, 0.564], ["F", "4a", 0, 0, 0], ["F", "4c", 0.2179, 0.25, 0.4207], ["F", "4c", 0.486, 0.25, 0.691], ["F", "8d", 0.1886, 0.0106, 0.6183]], "relaxed_in": "r²SCAN+U (U = 2.5 eV on Fe)", "starting_structure": "a measured one from the Crystallography Open Database"}, "ground_state": {"method": "r²SCAN+U", "program": "our DFT code", "energy_above_hull_meV_per_atom": 0, "magnetic_order": "antiferromagnetic"}, "notes_on_the_results": {"notes": ["The highest energy at which Rb 4p holds most of the states is −7.19 eV, and the next band begins 1.05 eV above that."]}, "run_times": {"this_property": ["Our DFT code, r²SCAN+U single point with density of states (32 atoms, 60 k-points, 400-point k-mesh for the density of states, spin-polarised): 5.5 min on 16 vCPUs (AMD EPYC)."]}}